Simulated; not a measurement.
{"material": "amorphous SiO₂/largely crystalline HfO₂ with an oxide layer of 75% Sr and 25% Ca", "family": "dipole layers between amorphous silica and largely crystalline hafnia", "design": {"dopant": "Sr", "codopant": "Ca", "share": 25}, "added_cations_1e14_per_cm2": {"Ca": 1.81, "Sr": 5.44}, "method": "Learned potentials made this structure. NEP89 quenched the two films, and PET-MAD relaxed them, and then, with every mass set to 25 u, melted the middle of the stack at 5000 K, held it at 3200 K for 4.5 ps, cooled it to 1400 K in 9 ps and then to 100 K, and relaxed it. r²SCAN at 500 eV (PAW, Γ point, dipole correction) then relaxed it for up to 12 steps, towards 0.12 eV/Å. Atoms tagged 0 stayed where the potentials put them, and those tagged 2 moved as one body. The undoped stacks' and crystalline oxides' values were calculated beforehand in the DFT code, with the same PAW files. A threshold shift is the vacuum step of a blank, which is the same stack with a layer of HfO₂, less this stack's.", "check_against_measurements": "This method missed its check: for six elements, differences between mean shifts were 0.32 V off, where 0.25 was allowed and predicting no change gives 0.44. That supports a large change's direction, and not its size. The other quantities are unchecked. No measured shift was compared for Ca. Measured with Sr alone, in other stacks: the most negative of five caps of unknown dose (Kirsch et al., Applied Physics Letters, 2008), whose shifts were 0.25 to 0.6 V in size (Sivasubramani et al., VLSI Symposium 2007).", "limits": "There is no silicon channel, gate metal or fixed charge, and the layer was put at the interface by hand. The potentials have no explicit long-range electrostatics. PET-MAD's energies favour large dipoles more than r²SCAN's do, so it probably exaggerates differences between layers. The slab's free faces can set its gap. The melt's height is fixed by an assumed volume for each oxide, which the added thickness mostly repeats.", "note": "This is one small glass. Its step scatters from glass to glass by 0.6 to 1.2 V, depending on the layer, so only the mean of many is a prediction. A state's shares are as the DFT code divides it among the atoms, and another division would give other shares.", "zero_of_the_shifts": "The blank only adds HfO₂ to HfO₂, which should shift nothing, yet its vacuum step lies 0.26 ± 0.05 V from that of the stack with no layer, for an unknown cause. So the zero of these shifts is unsure by about that much, and those from the blank were mostly more negative than the measured ones.", "threshold_shift_of_all_cells_V": {"mean": -1.085, "standard_error": 0.088, "cells": 127, "mean_from_the_stack_with_no_layer": -0.816}, "r2SCAN": {"vacuum_step_hafnia_less_silica_eV": -0.746, "slab_gap_eV": 4.215, "highest_filled_state_shares": {"Si": 0.02, "O": 0.96, "Hf": 0.01, "Ca": 0.0, "Sr": 0.01}, "lowest_empty_state_shares": {"Si": 0.0, "O": 0.4, "Hf": 0.6, "Ca": 0.0, "Sr": 0.0}, "threshold_shift_V": -1.12, "largest_force_left_eV_per_angstrom": 0.104, "dopants": {"Ca": {"effective_coordination_number": 4.96, "oxygen_bond_angstrom": 2.311, "share_of_its_oxygens_on_Si": 0.67, "share_of_its_oxygens_on_Hf": 0.44}, "Sr": {"effective_coordination_number": 4.98, "oxygen_bond_angstrom": 2.518, "share_of_its_oxygens_on_Si": 0.62, "share_of_its_oxygens_on_Hf": 0.42}}, "Si_O_Si_bridges": 42, "oxygens_on_one_Si": 12, "O_O_bonds": 0}, "structure_from_the_learned_potentials": {"cell_angstrom": [10.5, 10.5, 29.0], "elements": "Si O O O O Si O Si O O O O O O O O Si O O O O Si Si O Si Si Si Si O O O O O O O O O Si O O O Si Si O O O Si O Si Si Si Si O O Si O O O O O O O Si Si O O Si Si O Si O O O O O O O Hf O O O O O O Hf Hf Hf Hf Hf Hf Hf O O Hf Hf Hf Hf Hf Hf Hf Hf Hf Hf O O O O O Hf O O O Hf O O Hf O O O O O O O O O O O O O Hf O O Hf O O O O O Hf O O O O O O O O O Ca O Sr O Sr Sr Sr Ca Sr O O Sr", "tags": "0000011001100101111111111000100010000001101111100111010010010100111111102211121211121211122221211111122122122111212211122212221222112222111221121111111111111111", "positions_angstrom": [[9.438, 1.567, 7.315], [3.667, 6.087, 7.474], [10.252, 8.343, 5.695], [7.912, 2.169, 7.468], [0.241, 3.894, 8.596], [10.01, 9.281, 11.905], [4.694, 0.69, 13.625], [0.986, 3.529, 7.223], [6.335, 0.138, 7.23], [7.274, 4.832, 10.112], [1.597, 10.14, 9.52], [3.45, 8.221, 8.998], [4.907, 9.695, 5.338], [3.298, 0.632, 11.552], [9.073, 8.654, 8.194], [1.653, 1.678, 13.49], [4.935, 5.583, 12.942], [5.943, 0.278, 11.228], [7.9, 3.951, 12.59], [4.368, 8.88, 12.427], [0.295, 5.247, 15.13], [6.575, 6.269, 10.443], [6.354, 1.738, 10.629], [5.542, 4.216, 13.811], [10.498, 5.148, 9.602], [6.342, 1.71, 7.585], [2.511, 9.424, 8.408], [1.383, 8.343, 5.898], [9.184, 9.058, 13.216], [2.467, 2.821, 7.345], [5.47, 8.047, 7.278], [5.261, 2.635, 6.769], [5.702, 2.775, 11.715], [9.355, 0.16, 6.534], [1.267, 4.969, 6.549], [10.402, 2.577, 6.459], [9.43, 6.233, 8.935], [3.481, 10.419, 5.75], [10.253, 1.352, 8.709], [9.637, 10.45, 10.797], [5.29, 6.476, 9.478], [2.72, 5.62, 6.228], [6.549, 3.18, 13.067], [9.736, 4.329, 10.852], [5.825, 1.849, 9.119], [6.169, 6.204, 12.004], [1.809, 0.804, 12.166], [7.583, 8.795, 5.949], [6.082, 9.27, 6.414], [4.635, 10.409, 12.163], [1.778, 5.95, 14.966], [9.058, 7.689, 9.517], [2.229, 6.995, 5.464], [7.916, 2.278, 10.575], [9.071, 9.065, 6.605], [2.196, 9.582, 5.179], [1.04, 1.681, 10.998], [1.453, 8.596, 7.504], [3.56, 4.339, 5.562], [7.564, 7.528, 10.149], [3.37, 10.364, 7.39], [10.068, 8.038, 10.778], [4.518, 7.212, 8.287], [3.714, 2.834, 6.248], [6.468, 9.904, 15.016], [5.254, 1.767, 15.797], [5.982, 0.865, 14.697], [8.211, 3.836, 10.991], [1.098, 9.794, 12.291], [0.343, 0.635, 9.966], [3.687, 5.226, 12.041], [3.457, 1.497, 5.318], [0.315, 9.837, 21.794], [3.819, 2.064, 22.002], [0.244, 6.048, 17.98], [4.176, 6.164, 18.415], [7.42, 8.785, 18.119], [7.318, 0.591, 23.383], [3.674, 8.786, 18.05], [7.314, 9.837, 21.796], [8.561, 6.421, 16.608], [1.759, 6.807, 13.619], [2.016, 3.425, 20.157], [5.566, 6.998, 23.814], [7.481, 4.738, 19.748], [3.817, 0.59, 23.382], [9.091, 2.14, 18.38], [7.356, 10.17, 19.596], [2.01, 7.389, 18.287], [2.066, 8.428, 22.279], [9.066, 3.182, 22.298], [9.064, 4.556, 23.768], [2.067, 1.741, 23.818], [8.958, 7.358, 18.421], [5.566, 8.428, 22.278], [0.281, 10.016, 19.607], [1.901, 2.18, 18.128], [5.583, 7.692, 18.232], [9.678, 4.72, 16.632], [3.683, 4.642, 19.648], [3.827, 9.946, 19.728], [7.315, 5.848, 23.393], [3.815, 5.848, 23.392], [5.514, 8.629, 20.152], [9.065, 6.997, 23.814], [5.564, 9.802, 23.746], [9.359, 2.756, 16.239], [2.064, 4.556, 23.767], [5.567, 3.18, 22.299], [2.247, 0.687, 19.449], [2.349, 6.853, 16.262], [5.434, 0.598, 19.539], [0.316, 5.847, 23.392], [2.047, 5.984, 19.775], [3.814, 4.588, 21.813], [0.317, 0.591, 23.382], [9.121, 0.71, 19.979], [6.952, 6.396, 18.886], [2.758, 4.633, 14.88], [0.315, 4.589, 21.812], [5.566, 4.556, 23.767], [7.316, 4.59, 21.812], [2.02, 8.666, 20.11], [0.316, 2.066, 22.003], [9.069, 9.8, 23.747], [2.065, 6.997, 23.812], [3.524, 3.484, 17.997], [3.816, 7.312, 21.997], [0.315, 7.311, 21.995], [9.066, 8.427, 22.279], [9.165, 5.967, 19.928], [7.851, 3.856, 17.996], [2.068, 3.18, 22.298], [9.067, 1.74, 23.82], [7.316, 7.311, 21.996], [7.318, 2.066, 22.004], [2.18, 1.525, 16.349], [7.579, 0.963, 18.021], [0.363, 4.83, 19.735], [5.569, 1.74, 23.821], [2.067, 9.803, 23.747], [0.284, 8.579, 18.121], [9.093, 8.697, 20.114], [3.811, 9.836, 21.794], [7.016, 1.88, 13.896], [9.131, 3.391, 20.165], [5.581, 3.845, 20.047], [5.613, 7.445, 16.341], [4.484, 5.489, 16.103], [1.298, 5.71, 10.296], [4.019, 8.674, 14.953], [4.819, 6.614, 14.14], [0.033, 0.908, 15.361], [7.478, 7.8, 14.672], [1.489, 4.307, 12.348], [3.375, 2.466, 14.778], [2.576, 7.456, 11.468], [0.334, 3.565, 18.119], [0.162, 0.88, 17.981], [5.72, 2.355, 17.953]]}, "structure_after_r2SCAN": {"cell_angstrom": [10.5, 10.5, 29.0], "elements": "Si O O O O Si O Si O O O O O O O O Si O O O O Si Si O Si Si Si Si O O O O O O O O O Si O O O Si Si O O O Si O Si Si Si Si O O Si O O O O O O O Si Si O O Si Si O Si O O O O O O O Hf O O O O O O Hf Hf Hf Hf Hf Hf Hf O O Hf Hf Hf Hf Hf Hf Hf Hf Hf Hf O O O O O Hf O O O Hf O O Hf O O O O O O O O O O O O O Hf O O Hf O O O O O Hf O O O O O O O O O Ca O Sr O Sr Sr Sr Ca Sr O O Sr", "tags": "0000011001100101111111111000100010000001101111100111010010010100111111102211121211121211122221211111122122122111212211122212221222112222111221121111111111111111", "positions_angstrom": [[9.438, 1.567, 7.315], [3.667, 6.087, 7.474], [10.252, 8.343, 5.695], [7.912, 2.169, 7.468], [0.241, 3.894, 8.596], [10.023, 9.303, 11.906], [4.736, 0.694, 13.642], [0.986, 3.529, 7.223], [6.335, 0.138, 7.23], [7.276, 4.838, 10.102], [1.603, 10.147, 9.517], [3.45, 8.221, 8.998], [4.907, 9.695, 5.338], [3.326, 0.643, 11.563], [9.073, 8.654, 8.194], [1.706, 1.696, 13.502], [4.97, 5.633, 12.964], [5.958, 0.283, 11.239], [7.904, 3.964, 12.575], [4.373, 8.887, 12.444], [0.4, 5.222, 15.219], [6.584, 6.276, 10.439], [6.362, 1.74, 10.629], [5.556, 4.236, 13.796], [10.503, 5.15, 9.606], [6.342, 1.71, 7.585], [2.511, 9.424, 8.408], [1.383, 8.343, 5.898], [9.214, 9.057, 13.22], [2.467, 2.821, 7.345], [5.47, 8.047, 7.278], [5.261, 2.635, 6.769], [5.709, 2.785, 11.704], [9.355, 0.16, 6.534], [1.267, 4.969, 6.549], [10.402, 2.577, 6.459], [9.43, 6.233, 8.935], [3.481, 10.419, 5.75], [10.253, 1.352, 8.709], [9.646, 10.479, 10.812], [5.302, 6.479, 9.47], [2.72, 5.62, 6.228], [6.553, 3.197, 13.055], [9.741, 4.327, 10.844], [5.827, 1.842, 9.119], [6.195, 6.223, 12.0], [1.838, 0.821, 12.173], [7.583, 8.795, 5.949], [6.082, 9.27, 6.414], [4.654, 10.413, 12.181], [1.858, 5.947, 15.002], [9.064, 7.691, 9.516], [2.229, 6.995, 5.464], [7.92, 2.282, 10.572], [9.071, 9.065, 6.605], [2.196, 9.582, 5.179], [1.067, 1.689, 10.999], [1.453, 8.596, 7.504], [3.56, 4.339, 5.562], [7.572, 7.535, 10.144], [3.37, 10.364, 7.39], [10.073, 8.064, 10.771], [4.518, 7.212, 8.287], [3.714, 2.834, 6.248], [6.53, 9.924, 15.022], [5.319, 1.776, 15.817], [6.031, 0.882, 14.703], [8.215, 3.842, 10.98], [1.113, 9.816, 12.285], [0.356, 0.649, 9.972], [3.71, 5.318, 12.062], [3.457, 1.497, 5.318], [0.451, 9.848, 21.859], [3.956, 2.074, 22.068], [0.358, 6.033, 18.054], [4.319, 6.141, 18.466], [7.556, 8.781, 18.174], [7.454, 0.602, 23.448], [3.799, 8.764, 18.107], [7.45, 9.848, 21.861], [8.683, 6.43, 16.675], [1.771, 6.789, 13.648], [2.147, 3.42, 20.218], [5.702, 7.009, 23.879], [7.614, 4.735, 19.817], [3.954, 0.6, 23.447], [9.218, 2.125, 18.458], [7.479, 10.159, 19.656], [2.138, 7.381, 18.352], [2.202, 8.439, 22.344], [9.203, 3.192, 22.364], [9.201, 4.566, 23.833], [2.204, 1.752, 23.883], [9.087, 7.346, 18.497], [5.703, 8.439, 22.344], [0.413, 10.01, 19.672], [2.022, 2.171, 18.179], [5.717, 7.676, 18.287], [9.775, 4.704, 16.715], [3.817, 4.62, 19.701], [3.961, 9.934, 19.788], [7.452, 5.859, 23.458], [3.952, 5.859, 23.458], [5.652, 8.629, 20.204], [9.202, 7.008, 23.879], [5.701, 9.813, 23.811], [9.479, 2.74, 16.31], [2.2, 4.566, 23.832], [5.704, 3.191, 22.364], [2.385, 0.674, 19.494], [2.447, 6.849, 16.293], [5.553, 0.595, 19.574], [0.452, 5.858, 23.457], [2.186, 5.97, 19.823], [3.951, 4.599, 21.879], [0.454, 0.602, 23.447], [9.25, 0.704, 20.048], [7.085, 6.389, 18.953], [2.855, 4.649, 14.884], [0.452, 4.6, 21.877], [5.702, 4.567, 23.832], [7.453, 4.601, 21.878], [2.154, 8.655, 20.173], [0.453, 2.077, 22.068], [9.206, 9.811, 23.812], [2.201, 7.008, 23.877], [3.645, 3.471, 18.049], [3.953, 7.322, 22.062], [0.452, 7.322, 22.06], [9.203, 8.438, 22.344], [9.3, 5.961, 20.006], [7.99, 3.859, 18.062], [2.205, 3.191, 22.364], [9.204, 1.751, 23.886], [7.452, 7.322, 22.061], [7.455, 2.077, 22.069], [2.267, 1.519, 16.39], [7.704, 0.959, 18.09], [0.496, 4.819, 19.803], [5.706, 1.751, 23.886], [2.204, 9.814, 23.812], [0.422, 8.569, 18.193], [9.224, 8.696, 20.174], [3.948, 9.847, 21.859], [7.04, 1.904, 13.883], [9.265, 3.39, 20.233], [5.718, 3.835, 20.101], [5.729, 7.452, 16.392], [4.558, 5.512, 16.146], [1.302, 5.722, 10.294], [4.139, 8.697, 15.014], [4.911, 6.645, 14.182], [0.122, 0.922, 15.418], [7.59, 7.806, 14.756], [1.543, 4.344, 12.364], [3.427, 2.473, 14.817], [2.569, 7.495, 11.494], [0.467, 3.552, 18.182], [0.288, 0.87, 18.054], [5.853, 2.356, 17.973]]}, "run_times": ["melt and quench of 2 cells with the learned potential PET-MAD, 64 runs (160 atoms): 2,532 to 5,174 s each on 4 vCPUs (AMD EPYC, Intel Xeon).", "r²SCAN relaxation, 127 runs (160 atoms): 103 to 1,049 s each on 16 vCPUs (AMD EPYC, Intel Xeon).", "HSE06 single point, 4 runs (160 atoms): 415 to 643 s each on 16 vCPUs (AMD EPYC)."]}